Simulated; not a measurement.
{"formula": "Ba2MnMoO6", "space_group": "Fm-3m", "property": "shifts of the vibrations at Γ with pressure", "method": {"name": "harmonic modes at Γ, from force constants by displacements in r²SCAN+U, in cells with 2% less and more volume, with the shape and atoms relaxed, in the same magnetic order", "program": "The DFT code, with our own scripts for the modes and their slopes", "known_error": "We haven't tested a magnet's slopes against measurement, but in 14 insulators without moments, half of 62 measured slopes, all under 10 cm⁻¹ per GPa, were met within 0.4."}, "notes": ["A Grüneisen parameter is −d ln ν/d ln V, and a slope is that times the frequency over the bulk modulus, both at zero pressure and 0 K.", "In our tests, two codes' Grüneisen parameters differed by up to 0.15 for lines above 170 cm⁻¹, and mostly by up to 0.4 for those from 90 to 150, and none under 90 was compared. For a line near 90 cm⁻¹ that pressure softens fast, they were −5.9 and −4.4.", "Polar modes are taken at their transverse frequencies.", "The magnetic order lowers the symmetry, and so splits some lines. Their means are given.", "The remaining notes are on the crystal's structure and ground state.", "In our tests on oxides of divalent Mn or Ni, the gap in r²SCAN with a U was mostly too narrow, by up to 1.8 eV.", "r²SCAN+U can choose the wrong magnetic order, or give one to a crystal that really has none."], "values": {"highest_mode_slope_cm-1_per_GPa": 5.2, "highest_mode_gruneisen_parameter": 0.9, "least_gruneisen_parameter_of_modes_from_50_cm-1": -0.23, "modes": [{"frequency_cm-1": 90, "symmetry": "T1g", "allowed_in": "neither Raman nor infrared", "gruneisen_parameter": 1.4, "slope_cm-1_per_GPa": 0.9, "kinetic_energy_and_motion": "O 100%; turns MoO₆ groups"}, {"frequency_cm-1": 112, "symmetry": "T2g", "allowed_in": "Raman", "gruneisen_parameter": 2.3, "slope_cm-1_per_GPa": 1.9, "kinetic_energy_and_motion": "Ba 100%"}, {"frequency_cm-1": 125, "symmetry": "T1u", "allowed_in": "infrared", "gruneisen_parameter": 3.7, "slope_cm-1_per_GPa": 3.5, "kinetic_energy_and_motion": "Ba 44%, O 40%, Mo 15%"}, {"frequency_cm-1": 172, "symmetry": "T1u", "allowed_in": "infrared", "gruneisen_parameter": 2.79, "slope_cm-1_per_GPa": 3.6, "kinetic_energy_and_motion": "Mn 75%, O 20%; stretches Mn–O"}, {"frequency_cm-1": 209, "symmetry": "T2u", "allowed_in": "neither Raman nor infrared", "gruneisen_parameter": -0.23, "slope_cm-1_per_GPa": -0.4, "kinetic_energy_and_motion": "O 100%; bends MoO₆ groups"}, {"frequency_cm-1": 322, "symmetry": "T1u", "allowed_in": "infrared", "gruneisen_parameter": 0.17, "slope_cm-1_per_GPa": 0.4, "kinetic_energy_and_motion": "Mo 60%, O 27%; bends MoO₆ groups"}, {"frequency_cm-1": 415, "symmetry": "T2g", "allowed_in": "Raman", "gruneisen_parameter": 0.45, "slope_cm-1_per_GPa": 1.4, "kinetic_energy_and_motion": "O 100%; bends MoO₆ groups"}, {"frequency_cm-1": 506, "symmetry": "Eg", "allowed_in": "Raman", "gruneisen_parameter": 1.99, "slope_cm-1_per_GPa": 7.5, "kinetic_energy_and_motion": "O 100%; stretches Mo–O antisymmetrically"}, {"frequency_cm-1": 556, "symmetry": "T1u", "allowed_in": "infrared", "gruneisen_parameter": 1.55, "slope_cm-1_per_GPa": 6.5, "kinetic_energy_and_motion": "O 94%; stretches Mo–O antisymmetrically"}, {"frequency_cm-1": 774, "symmetry": "A1g", "allowed_in": "Raman", "gruneisen_parameter": 0.9, "slope_cm-1_per_GPa": 5.2, "kinetic_energy_and_motion": "O 100%; stretches Mo–O symmetrically"}], "bulk_modulus_GPa": 134}, "structure": {"cell": {"a": 8.202}, "sites": [["Ba", "8c", 0.25, 0.25, 0.25], ["Mn", "4a", 0, 0, 0], ["Mo", "4b", 0.5, 0.5, 0.5], ["O", "24e", 0.2653, 0, 0]], "relaxed_in": "r²SCAN+U (U = 1.7 eV on Mn and 2.7 eV on Mo)", "starting_structure": "a measured one from the Crystallography Open Database"}, "ground_state": {"method": "r²SCAN+U", "program": "dft", "energy_above_hull_meV_per_atom": 0, "magnetic_order": "antiferromagnetic"}, "notes_on_the_results": {"notes": ["A separate calculation of its harmonic spectrum, by frozen waves, found no imaginary mode at its own wavevectors."]}, "run_times": {"this_property": ["r²SCAN+U relaxation in a fixed cell, 5 runs (20 atoms, 196 k-points, spin-polarised): from 17 s (1 step) to 30 s (4 steps) on 16 vCPUs (AMD EPYC), summing to 2.0 min.", "r²SCAN+U finite-difference Γ-point phonons with their ground state, 3 runs (20 atoms, 64 k-points, spin-polarised): 1.8 to 2.5 min each on 16 vCPUs (AMD EPYC), summing to 6.6 min.", "Together these used 2.3 vCPU-hours."]}}